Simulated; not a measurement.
{"formula": "Zr5Ge1.5Ir1.5", "space_group": "P6_3/mcm", "property": "random alloy", "of": {"alloy": "Zr5(Ge1-xIrx)3", "x": 0.5}, "method": {"name": "r²SCAN on a special quasirandom cell of 64 atoms, at 0 K and without the entropy of mixing", "program": "The DFT code, and icet 4.0 for the arrangement", "known_error": "We have no test on such alloys, and in our tests on eight alloys of two metals, the mixing energy missed the measured or fitted one by 17 meV per atom on average, and by 48 in Cu–Au."}, "caution": "Some of these results are doubtful; see the notes after them.", "values": {"mixing_energy_meV_per_atom": 61.7, "interaction_parameter_eV_per_shared_site": 0.658, "formation_energy_eV_per_atom": -0.783, "net_spin_moment_μB_per_atom": 0.0, "density_g_per_cm3": 8.93, "volume_Å3_per_atom": 19.84, "volume_above_vegards_law_percent": 1.4}, "structure": {"cell": {"a": 8.048, "c": 5.661}, "sites": [["Zr", "4d", "1/3", "2/3", 0], ["Zr", "6g", 0.2459, 0, 0.25], [{"Ge": 0.5, "Ir": 0.5}, "6g", 0.6098, 0, 0.25]], "relaxed_in": "r²SCAN", "starting_structure": "one between the relaxed Zr5Ge3 and Zr5Ir3, both begun in the structure of Zr5Ge3, which is a calculated one from the Materials Project"}, "ground_state": {"method": "r²SCAN", "program": "dft", "energy_above_hull_meV_per_atom": 67}, "notes_on_the_results": {"notes": ["Among measured and predicted phases the hull is of Zr5Ge3 (P6_3/mcm) and Zr5Ir3 (P6_122), and lies 5 meV per atom below the end members in this structure, from which the mixing energy is taken.", "The mixing energy takes the end members on their usual meshes, and would be 61.6 meV per atom with them on the cell's own k-points. In our tests on small cells of metals, the k-points left errors of up to 4 meV per atom in the mixing energy.", "Neither end member was found to have moments, and the cell was started with parallel spins on Ir. Another cell, which was started without spin, gave a mixing energy of 61.7 meV per atom, at x = 0.5. No other start was tried, so a lower state may exist.", "The cell ended with next to no moment.", "The structure is the supercell's average, in Zr5Ge3's symmetry, and the atoms lie up to 0.29 Å from its sites. A learned potential took the relaxation's first steps, and DFT finished it.", "The formation energy is relative to ω-Zr (lower in r²SCAN than its usual form), diamond Ge and fcc Ir."]}, "run_times": {"this_property": ["r²SCAN single point, 5 runs (16 atoms): from 8 s (36 k-points, spin-polarised) to 68 s (324 k-points) on 4 vCPUs, summing to 2.5 min.", "r²SCAN relaxation, 2 runs (16 atoms): 28 s (175 k-points, 5 steps) and 57 s (324 k-points, 3 steps) on 4 vCPUs (Intel Xeon).", "r²SCAN single point with band energies (16 atoms, 175 k-points, bands at 78 k-points): 25 s on 4 vCPUs (AMD EPYC 9R45).", "The learned potential PET-MAD, first guess at the structure, which DFT may not use (16 atoms): 10 s on 4 vCPUs (AMD EPYC).", "r²SCAN single point, 16 runs (16 atoms): from 22 s (175 k-points, light settings) to 87 s (175 k-points, spin-polarised, light settings) on 4 vCPUs, summing to 13 min.", "r²SCAN single point, 8 runs: from 13 s (16 atoms, 175 k-points, spin-polarised, light settings) to 5.7 min (64 atoms, 75 k-points) on 16 vCPUs (Intel Xeon), summing to 12 min.", "r²SCAN relaxation, 8 runs: from 15 s (16 atoms, 80 k-points, spin-polarised, 2 steps) to 23 min (64 atoms, 40 k-points, spin-polarised, 6 steps) on 16 vCPUs (Intel Xeon), summing to 49 min.", "r²SCAN single point with band energies (16 atoms, 175 k-points, bands at 78 k-points): 19 s on 16 vCPUs (Intel Xeon).", "The learned potential PET-OMat, relaxations of the shaken end members, with the choice of their supercell (64 atoms): 17 s on 4 vCPUs (AMD EPYC).", "icet and the learned potential PET-OMat, search for a special quasirandom structure, and its relaxation to start DFT from (64 atoms): 27 s on 4 vCPUs (AMD EPYC).", "Together these used 18 vCPU-hours.", "Its runs, timed or not, include those on its pure end members."]}}